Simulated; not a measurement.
{"formula": "Sr2YSbO6", "space_group": "Fm-3m", "property": "barrier to an ion's migration", "of": {"ion": "Sr", "charge": 2, "mechanism": "vacancy", "path": "the easiest"}, "method": {"name": "a search for hops in the learned potential PET-MAD, which gave no path to be calculated in r²SCAN", "program": "UPET 0.3.1 and ASE 3.30", "known_error": "For doubly charged ions in crystals without moments we have compared only four barriers with measurements, which plain r²SCAN missed by 0.1 to 0.3 eV, three of them too low."}, "notes": ["Within one search, any second potential only recalculates the energies, with no atom moved, and its figures aren't given here.", "The values leave out spin–orbit coupling.", "The remaining notes are on the crystal's structure and ground state.", "A real form can lie above another if it is made at high pressure or temperature. DFT can also misrank two forms, as r²SCAN puts rutile above anatase, and hcp Co above bcc.", "The gap in r²SCAN is typically 20 to 30% too narrow, by our tests."], "caution": "The crystal's structure or ground state is in some doubt; see the notes after the results.", "structure": {"cell": {"a": 8.308}, "sites": [["Sr", "8c", 0.25, 0.25, 0.25], ["Y", "4a", 0, 0, 0], ["Sb", "4b", 0.5, 0.5, 0.5], ["O", "24e", 0.2632, 0, 0]], "relaxed_in": "r²SCAN", "starting_structure": "a calculated one from the Materials Project"}, "values": {"barrier_eV": null}, "ground_state": {"method": "r²SCAN", "program": "dft", "energy_above_hull_meV_per_atom": 48, "magnetic_order": "none"}, "notes_on_the_results": {"notes": ["No barrier is given, since the perfect crystal is unstable in the learned potential PET-MAD: relaxed from small random shifts, its atoms end up to 0.5 Å from their sites, and its energy falls by 52 meV per atom, which is too far for the search to follow hops between those sites. That rests on structures that the potential relaxed and DFT didn't.", "The remaining notes are on the crystal's structure and ground state.", "The crystal lies 48 meV per atom above another structure of this formula, one from the Materials Project in space group P2_1/c."]}, "run_times": {"this_property": ["The learned potential PET-MAD, relaxations and nudged elastic bands for a vacancy's hops, unfinished (79 atoms): 38 s on 16 vCPUs (AMD EPYC)."]}}